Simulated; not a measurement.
{"formula": "AgAuP3", "space_group": "C2/m", "property": "electric field gradients and quadrupole couplings", "method": {"name": "r²SCAN", "program": "dft", "known_error": "These runs use's own PAW data, which differ from the ground state's."}, "notes": ["The gradients are for atoms at rest. Vzz is the tensor's principal value of largest size. A coupling is the size of eQVzz/h, for the isotope's tabulated quadrupole moment Q (Stone, IAEA, INDC(NDS)-0833, 2021). A site's number counts its element's sites in the structure's order.", "Spin–orbit coupling is left out, which can move the gradients at and beside Au. In our tests it moved some heavy elements' by next to nothing, and Bi's in Bi₂Se₃ by over half."], "caution": "The crystal's structure or ground state is in some doubt; see the notes after the results.", "structure": {"cell": {"a": 5.829, "b": 14.81, "c": 4.727, "beta": 106.85}, "sites": [["Ag", "4e", 0.25, 0.25, 0], ["Au", "4h", 0, 0.1096, 0.5], ["P", "4i", 0.3171, 0, 0.0335], ["P", "8j", 0.1671, 0.3802, 0.681]], "relaxed_in": "r²SCAN", "starting_structure": "a calculated one, made by putting other elements into a structure from the Materials Project or the Crystallography Open Database and relaxing it with the learned potential PET-OMat"}, "values": {"sites": {"Ag": {"Vzz_1e21_V_per_m2": -19.7, "asymmetry": 0.09}, "Au": {"Vzz_1e21_V_per_m2": -55.4, "asymmetry": 0.11, "Vzz_axis": "towards a neighbouring P", "isotope": "197Au", "quadrupole_coupling_size_MHz": 733, "highest_NQR_line_MHz": 367}, "P1": {"Vzz_1e21_V_per_m2": -6.98, "asymmetry": 0.07}, "P2": {"Vzz_1e21_V_per_m2": -8.56, "asymmetry": 0.7}}}, "ground_state": {"method": "r²SCAN", "program": "dft", "energy_above_hull_meV_per_atom": 7, "magnetic_order": "none"}, "notes_on_the_results": {"notes": ["By Löwdin's projections in the DFT code, Au's d orbitals hold 9.66 electrons, and dxy + dx²−y² − (dxz + dyz)/2 − dz² is +0.21, with z along the axis of Vzz. These counts move charge from anions to cations, so they compare only between sites with like neighbours, and to about 0.03 electron. A positive imbalance makes Vzz more positive, but uneven p orbitals, which aren't counted, often outweigh it.", "The gradient at Au is less sure than the known error says. Those of linear gold(I) were 11 to 38% too small, and those of square-planar gold(III) up to 1.9 mm/s off, most of all where the measured one is near zero.", "The remaining notes are on the crystal's structure and ground state.", "The crystal lies 7 meV per atom above another structure of this formula, one from our own calculations in space group C2/m too but with its atoms arranged differently.", "In r²SCAN, a gap as narrow as this crystal's is often half the real one, or less."]}, "run_times": {"this_property": ["r²SCAN single point with electric field gradients (10 atoms, 240 k-points): 44 s on 4 vCPUs (Intel Xeon).", "r²SCAN single point (10 atoms, 240 k-points): 30 s on 4 vCPUs (AMD EPYC).", "Together these used 4.9 vCPU-minutes."]}}